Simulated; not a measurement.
{"material": "amorphous SiO₂/largely crystalline HfO₂ with an oxide layer of Ba", "family": "dipole layers between amorphous silica and largely crystalline hafnia", "design": {"dopant": "Ba", "codopant": null, "share": 50}, "added_cations_1e14_per_cm2": {"Ba": 7.26}, "method": "Learned potentials made this structure. NEP89 quenched the two films, and PET-MAD relaxed them, and then, with every mass set to 25 u, melted the middle of the stack at 5000 K, held it at 3200 K for 4.5 ps, cooled it to 1400 K in 9 ps and then to 100 K, and relaxed it. r²SCAN at 500 eV (PAW, Γ point, dipole correction) then relaxed it for up to 12 steps, towards 0.12 eV/Å. Atoms tagged 0 stayed where the potentials put them, and those tagged 2 moved as one body. The undoped stacks' and crystalline oxides' values were calculated beforehand in the DFT code, with the same PAW files. A threshold shift is the vacuum step of a blank, which is the same stack with a layer of HfO₂, less this stack's.", "check_against_measurements": "This method missed its check: for six elements, differences between mean shifts were 0.32 V off, where 0.25 was allowed and predicting no change gives 0.44. That supports a large change's direction, and not its size. The other quantities are unchecked. No measured shift was compared for Ba.", "limits": "There is no silicon channel, gate metal or fixed charge, and the layer was put at the interface by hand. The potentials have no explicit long-range electrostatics. PET-MAD's energies favour large dipoles more than r²SCAN's do, so it probably exaggerates differences between layers. The slab's free faces can set its gap. The melt's height is fixed by an assumed volume for each oxide, which the added thickness mostly repeats.", "note": "This is one small glass. Its step scatters from glass to glass by 0.6 to 1.2 V, depending on the layer, so only the mean of many is a prediction. A state's shares are as the DFT code divides it among the atoms, and another division would give other shares.", "zero_of_the_shifts": "The blank only adds HfO₂ to HfO₂, which should shift nothing, yet its vacuum step lies 0.26 ± 0.05 V from that of the stack with no layer, for an unknown cause. So the zero of these shifts is unsure by about that much, and those from the blank were mostly more negative than the measured ones.", "threshold_shift_of_all_cells_V": {"mean": -1.329, "standard_error": 0.079, "cells": 126, "mean_from_the_stack_with_no_layer": -1.066}, "r2SCAN": {"vacuum_step_hafnia_less_silica_eV": -1.419, "slab_gap_eV": 3.652, "highest_filled_state_shares": {"Si": 0.02, "O": 0.94, "Hf": 0.01, "Ba": 0.02}, "lowest_empty_state_shares": {"Si": 0.0, "O": 0.39, "Hf": 0.61, "Ba": 0.01}, "threshold_shift_V": 0.026, "largest_force_left_eV_per_angstrom": 0.061, "dopants": {"Ba": {"effective_coordination_number": 5.09, "oxygen_bond_angstrom": 2.669, "share_of_its_oxygens_on_Si": 0.5, "share_of_its_oxygens_on_Hf": 0.59}}, "Si_O_Si_bridges": 41, "oxygens_on_one_Si": 13, "O_O_bonds": 0}, "structure_from_the_learned_potentials": {"cell_angstrom": [10.5, 10.5, 30.0], "elements": "Si O O O O O O O O O Si Si O Si O O O O O Si O O Si Si Si O O Si O O O O O Si Si Si Si O O O Si O Si O O Si O Si O O O O O O O Si Si O O Si O Si Si O O Si O O O O O Si Hf Hf O Hf Hf O O O Hf O Hf O O O O O O O O O O O Hf Hf O O O O O O O O O O O Hf O O O Hf O Hf Hf O Hf O O Hf O Hf Hf O O Hf O O Hf O O Hf Hf O Hf O O O Hf O Hf O O Hf O O O Ba O O O Ba Ba O Ba O Ba Ba Ba Ba", "tags": "0100100000001111101000011001101000111101010101101010101100100110000111101112121222122222222111221122211212211212121112121222111221112121111212211111111111111111", "positions_angstrom": [[1.001, 0.464, 6.391], [1.839, 8.227, 15.064], [0.733, 9.462, 5.764], [10.414, 1.648, 6.049], [5.43, 8.206, 12.096], [9.079, 9.995, 8.728], [3.467, 5.588, 7.603], [7.79, 6.24, 5.403], [2.524, 7.428, 5.778], [0.857, 7.606, 7.716], [3.625, 1.691, 6.854], [9.263, 5.832, 5.986], [9.432, 2.092, 12.608], [7.858, 9.396, 14.869], [6.858, 1.397, 12.593], [7.418, 3.943, 12.268], [7.466, 6.623, 11.852], [1.061, 4.887, 7.952], [0.159, 7.57, 12.332], [0.24, 6.236, 8.346], [2.949, 3.075, 7.341], [9.174, 3.035, 8.082], [0.988, 7.881, 6.113], [8.04, 5.175, 11.419], [3.075, 5.375, 11.127], [4.939, 6.402, 5.455], [7.831, 2.153, 6.025], [1.993, 6.664, 15.544], [0.118, 6.526, 9.893], [4.55, 7.909, 7.535], [4.724, 1.509, 10.443], [6.599, 3.22, 8.082], [0.977, 0.293, 7.997], [2.572, 4.368, 8.215], [8.005, 2.38, 11.975], [0.043, 10.394, 9.216], [0.266, 6.266, 11.496], [7.554, 9.04, 10.623], [10.41, 6.859, 5.393], [6.991, 0.287, 15.052], [3.802, 6.824, 6.57], [7.999, 2.317, 10.305], [9.294, 2.764, 6.459], [7.92, 4.84, 9.817], [5.089, 1.95, 6.187], [7.079, 8.203, 11.954], [2.941, 4.388, 9.786], [7.906, 3.385, 9.06], [1.563, 5.298, 11.729], [3.947, 0.714, 8.088], [7.167, 8.318, 15.903], [9.305, 6.053, 7.61], [0.571, 10.464, 10.641], [6.349, 5.993, 7.565], [4.112, 4.679, 12.095], [6.077, 1.244, 14.028], [7.565, 9.588, 9.059], [6.233, 4.165, 5.628], [3.313, 7.002, 10.872], [6.339, 5.727, 5.958], [6.504, 0.295, 8.833], [4.906, 0.392, 9.37], [4.598, 7.98, 10.7], [2.498, 0.951, 5.943], [7.126, 8.416, 8.04], [6.422, 2.822, 6.496], [9.533, 4.225, 5.733], [9.6, 5.174, 11.867], [5.63, 7.089, 9.811], [4.689, 0.456, 13.82], [4.394, 9.409, 9.97], [5.906, 7.376, 8.27], [1.751, 3.391, 20.171], [8.685, 5.301, 20.12], [1.915, 5.448, 19.11], [8.803, 7.058, 24.178], [5.221, 3.346, 20.433], [1.799, 8.312, 22.594], [3.743, 9.857, 20.807], [1.802, 0.337, 22.789], [3.552, 9.724, 23.078], [5.302, 8.312, 22.596], [10.265, 4.632, 17.459], [0.055, 5.908, 24.602], [3.552, 3.101, 24.549], [8.802, 5.585, 22.792], [0.052, 8.348, 24.551], [5.3, 3.061, 22.592], [7.048, 3.1, 24.548], [7.051, 8.35, 24.553], [3.553, 0.661, 24.602], [7.189, 7.088, 20.026], [3.457, 4.34, 21.017], [3.198, 6.852, 16.677], [3.552, 4.473, 23.078], [0.052, 9.722, 23.08], [0.886, 1.616, 20.327], [5.859, 2.709, 14.681], [0.053, 3.099, 24.547], [7.051, 0.66, 24.607], [1.802, 3.062, 22.593], [5.514, 9.157, 18.704], [2.058, 1.986, 15.318], [3.553, 5.91, 24.605], [9.352, 3.775, 16.082], [8.801, 8.312, 22.596], [5.304, 0.336, 22.788], [1.81, 10.348, 20.181], [6.151, 1.707, 19.61], [5.301, 5.587, 22.789], [0.085, 4.42, 20.947], [7.052, 9.723, 23.082], [10.373, 9.786, 20.954], [1.804, 7.057, 24.176], [4.637, 0.526, 19.004], [4.606, 1.196, 17.167], [7.309, 7.542, 17.775], [8.801, 0.336, 22.793], [3.868, 6.961, 20.076], [5.303, 1.808, 24.176], [5.401, 4.438, 18.886], [8.802, 1.808, 24.178], [5.301, 7.058, 24.178], [7.05, 5.911, 24.602], [2.468, 0.237, 18.334], [5.419, 8.174, 20.443], [3.553, 2.174, 19.748], [0.053, 0.66, 24.603], [1.803, 1.809, 24.176], [8.737, 6.129, 18.074], [1.548, 8.435, 19.497], [1.721, 6.816, 20.493], [7.05, 4.474, 23.077], [7.085, 9.54, 21.012], [0.053, 4.473, 23.077], [8.612, 9.0, 18.545], [7.115, 4.304, 20.985], [9.39, 9.605, 15.192], [8.828, 8.55, 20.449], [1.805, 5.587, 22.786], [3.948, 5.673, 18.143], [3.548, 8.351, 24.548], [8.801, 3.062, 22.594], [2.784, 2.296, 17.026], [10.044, 6.888, 20.479], [2.39, 5.554, 14.476], [1.23, 3.206, 18.094], [0.382, 8.877, 17.103], [0.646, 6.163, 16.393], [5.654, 6.566, 17.479], [3.71, 4.065, 16.913], [8.769, 1.639, 20.39], [4.863, 5.115, 14.426], [7.67, 8.86, 13.308], [3.504, 2.13, 12.28], [8.999, 3.78, 18.911], [4.336, 9.307, 15.74], [0.429, 9.768, 13.17], [0.33, 3.746, 13.998], [6.824, 3.02, 17.03]]}, "structure_after_r2SCAN": {"cell_angstrom": [10.5, 10.5, 30.0], "elements": "Si O O O O O O O O O Si Si O Si O O O O O Si O O Si Si Si O O Si O O O O O Si Si Si Si O O O Si O Si O O Si O Si O O O O O O O Si Si O O Si O Si Si O O Si O O O O O Si Hf Hf O Hf Hf O O O Hf O Hf O O O O O O O O O O O Hf Hf O O O O O O O O O O O Hf O O O Hf O Hf Hf O Hf O O Hf O Hf Hf O O Hf O O Hf O O Hf Hf O Hf O O O Hf O Hf O O Hf O O O Ba O O O Ba Ba O Ba O Ba Ba Ba Ba", "tags": "0100100000001111101000011001101000111101010101101010101100100110000111101112121222122222222111221122211212211212121112121222111221112121111212211111111111111111", "positions_angstrom": [[1.001, 0.464, 6.391], [1.482, 8.468, 15.004], [0.733, 9.462, 5.764], [10.414, 1.648, 6.049], [5.38, 8.257, 12.074], [9.079, 9.995, 8.728], [3.467, 5.588, 7.603], [7.79, 6.24, 5.403], [2.524, 7.428, 5.778], [0.857, 7.606, 7.716], [3.625, 1.691, 6.854], [9.263, 5.832, 5.986], [9.329, 2.078, 12.604], [7.55, 9.547, 14.81], [6.732, 1.463, 12.558], [7.408, 3.981, 12.246], [7.387, 6.654, 11.825], [1.061, 4.887, 7.952], [0.145, 7.742, 12.215], [0.24, 6.236, 8.346], [2.949, 3.075, 7.341], [9.174, 3.035, 8.082], [0.988, 7.881, 6.113], [8.009, 5.219, 11.405], [3.006, 5.384, 11.126], [4.939, 6.402, 5.455], [7.831, 2.153, 6.025], [1.655, 6.9, 15.46], [0.064, 6.553, 9.873], [4.55, 7.909, 7.535], [4.729, 1.524, 10.432], [6.599, 3.22, 8.082], [0.977, 0.293, 7.997], [2.572, 4.368, 8.215], [7.911, 2.406, 11.958], [0.007, 10.513, 9.217], [0.224, 6.378, 11.481], [7.547, 9.061, 10.621], [10.41, 6.859, 5.393], [6.471, 0.277, 14.894], [3.802, 6.824, 6.57], [7.964, 2.318, 10.294], [9.294, 2.764, 6.459], [7.931, 4.846, 9.809], [5.089, 1.95, 6.187], [7.026, 8.231, 11.934], [2.905, 4.367, 9.793], [7.906, 3.385, 9.06], [1.487, 5.361, 11.684], [3.947, 0.714, 8.088], [6.922, 8.405, 15.801], [9.305, 6.053, 7.61], [0.532, 10.781, 10.626], [6.349, 5.993, 7.565], [3.958, 4.623, 12.124], [5.758, 1.419, 13.874], [7.565, 9.588, 9.059], [6.233, 4.165, 5.628], [3.304, 6.992, 10.839], [6.339, 5.727, 5.958], [6.504, 0.295, 8.833], [4.914, 0.404, 9.365], [4.567, 7.996, 10.673], [2.498, 0.951, 5.943], [7.126, 8.416, 8.04], [6.422, 2.822, 6.496], [9.533, 4.225, 5.733], [9.548, 5.308, 11.903], [5.622, 7.106, 9.811], [4.308, 0.785, 13.583], [4.367, 9.42, 9.941], [5.906, 7.376, 8.27], [1.418, 3.588, 20.077], [8.35, 5.511, 20.043], [1.569, 5.668, 18.992], [8.466, 7.274, 24.077], [4.883, 3.563, 20.318], [1.462, 8.529, 22.492], [3.41, 10.077, 20.713], [1.465, 0.554, 22.687], [3.215, 9.941, 22.976], [4.965, 8.529, 22.494], [9.942, 4.872, 17.4], [-0.282, 6.125, 24.5], [3.215, 3.318, 24.447], [8.465, 5.802, 22.691], [-0.285, 8.564, 24.449], [4.963, 3.278, 22.491], [6.711, 3.317, 24.447], [6.714, 8.567, 24.452], [3.216, 0.878, 24.501], [6.865, 7.301, 19.963], [3.123, 4.568, 20.91], [2.897, 7.058, 16.558], [3.215, 4.69, 22.976], [-0.285, 9.939, 22.979], [0.544, 1.821, 20.242], [5.701, 2.84, 14.63], [-0.284, 3.316, 24.445], [6.714, 0.877, 24.506], [1.465, 3.279, 22.491], [5.207, 9.369, 18.619], [1.698, 2.073, 15.313], [3.216, 6.127, 24.503], [9.051, 3.984, 16.032], [8.464, 8.529, 22.494], [4.967, 0.553, 22.687], [1.47, 10.552, 20.1], [5.81, 1.91, 19.517], [4.964, 5.804, 22.688], [-0.228, 4.651, 20.851], [6.714, 9.94, 22.981], [10.028, 10.0, 20.854], [1.466, 7.274, 24.074], [4.311, 0.721, 18.924], [4.262, 1.372, 17.086], [6.981, 7.745, 17.691], [8.464, 0.553, 22.692], [3.532, 7.179, 19.98], [4.966, 2.025, 24.074], [5.048, 4.607, 18.748], [8.465, 2.025, 24.076], [4.964, 7.274, 24.077], [6.713, 6.128, 24.501], [2.099, 0.464, 18.25], [5.091, 8.372, 20.342], [3.211, 2.39, 19.641], [-0.284, 0.877, 24.501], [1.466, 2.026, 24.074], [8.413, 6.332, 18.009], [1.221, 8.638, 19.416], [1.372, 7.009, 20.401], [6.714, 4.69, 22.976], [6.752, 9.764, 20.918], [-0.284, 4.69, 22.975], [8.273, 9.218, 18.453], [6.761, 4.525, 20.883], [9.011, 9.986, 15.22], [8.487, 8.758, 20.353], [1.468, 5.804, 22.684], [3.599, 5.883, 18.051], [3.211, 8.568, 24.446], [8.464, 3.279, 22.492], [2.428, 2.459, 16.999], [9.708, 7.107, 20.401], [2.042, 5.796, 14.379], [0.872, 3.401, 18.033], [0.075, 9.18, 17.031], [0.322, 6.396, 16.323], [5.319, 6.783, 17.446], [3.315, 4.256, 16.832], [8.422, 1.837, 20.295], [4.497, 5.184, 14.473], [7.625, 8.921, 13.268], [3.01, 2.097, 11.845], [8.665, 3.988, 18.845], [3.956, 9.587, 15.557], [0.003, 9.986, 13.126], [0.111, 3.862, 14.007], [6.587, 3.122, 16.957]]}, "run_times": ["melt and quench of 2 cells with the learned potential PET-MAD, 64 runs (160 atoms): 2,282 to 7,462 s each on 4 vCPUs (AMD EPYC, Intel Xeon).", "r²SCAN relaxation, 126 runs (160 atoms): 100 to 864 s each on 16 vCPUs (AMD EPYC, Intel Xeon).", "HSE06 single point, 4 runs (160 atoms): 441 to 710 s each on 16 vCPUs (AMD EPYC, Intel Xeon)."]}